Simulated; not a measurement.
{"what": "Modifying a surface, as before an etch: added Cl, on bare Ti(0001)", "coverage": "18 Cl atoms in the cell, which is 20.2 per nm², or 3/2 for each (1×1) cell of the unreconstructed face", "series": "The coverage changes, through 1, 3, 4, 6, 9, 12 and 18 in the cell.", "method": "Plane-wave PAW DFT in our DFT code, with a smooth cutoff centred on 570 eV, a shifted 4×4 mesh, a dipole correction, and Gaussian smearing of 0.2 eV, extrapolated to zero. Slabs and gases were relaxed in r²SCAN+rVV10. RPBE and rev-vdW-DF2 are single points on the r²SCAN+rVV10 structures and lattice, and of those only rev-vdW-DF2 has dispersion. The cell keeps the untreated lattice, so a modified layer can be strained. Energies have no zero-point, thermal or spin–orbit terms, and none is a barrier. Each slab's energy had a search for lower electronic states, spin-polarised ones included. Each gas is the lowest of a few shapes, in each functional's own lowest spin, which needn't be the measured ground state.", "starting_surface": "Ti₆₀, over 89.1 Å². The slab was cut from the bulk crystal, with 5 atomic layers. The lowest 2 are held at the bulk's places.", "search": "Basin hopping with short anneals, on the learned potentials PET-MAD-XS and PET-MAD-S (1.6), which have no spin, tried 32,304 structures, with the added atoms on the surface, in its bonds and beneath it. From the lowest, 200 more were tried on another learned potential. In at least one round the lowest there didn't count, as part of its layer had come off or stood too high. The surface's own atoms could move, but none was added or lost. A structure didn't count if a molecule had come off, if two like added atoms had bonded, if one lay among the held atoms, or if it stood over 6 Å above the starting top. DFT calculated 8 of them and relaxed 7, with PET-MAD-S choosing the optimiser's steps. 11 others went uncalculated, for want of time. The lowest in this cell needn't be the real surface's form, nor one that it can reach.", "known_errors": "This kind's check against measurements passed for structures, and missed for energies and levels. In r²SCAN+rVV10, 25 bond lengths of adatoms on metals, Si and Ge were off by a mean 1.3% (0.03 Å), and the commonest site was right in all 30 layers, though for I on Ni(100) the lowest structure was a rebuilt one, and not the measured overlayer. It overbound H, O, Cl and I on metals by a mean 12% of the bond to the free atom (0.41 eV in 14 cases, against a mark of 8%), and by 28% in the four with a halogen. On those 14, rev-vdW-DF2 erred by 12% and RPBE by 5%. They take the lowest calculated coverage, which can be below the measured one. In r²SCAN+rVV10, eight changes of a work function, ionisation energy or electron affinity were off by a mean 38% (0.51 eV, against a mark of 25%), and 11 of 12 measured signs were right. The largest error was 87% (2.6 eV), for O on diamond, where the search found a rebuilt layer that the real surface needn't have. Against nine measured enthalpies of reactions among main-group gases, the bare electronic energies were off by a mean 2% (0.16 eV) in r²SCAN+rVV10, 8% in RPBE, 5% in rev-vdW-DF2 and 2% in HSE06. Against four of tungsten's fluorides, which also lack spin–orbit coupling, r²SCAN+rVV10 overbound by a mean 7% (0.9 eV). Removal energies haven't been checked against measurements, and aren't etch rates. They can jump by several eV between coverages, with how well the hole heals. Of about 1,600 whose remaining atoms another calculation also reached, a fifth were over 10% lower with the rest in its lowest known form. RPBE's removal energies can be far below the others'. In one test each on Si, TiN and HfO₂, relaxing the slabs in RPBE at its own volume raised them by 1, 5 and 19% (up to 0.65 eV), which closed under a fifth of that difference. A second search, twice as hard and from another seed, ended over 0.05 eV a cell above or below the first in 3 of 78 plain overlayers, and in 33 of 76 rebuilt layers. Those 33 differed by a median 3% of the mean reaction energy (0.04 eV), and four by over 10%. On the same structures and one k-point, VASP differed from our DFT code by a mean 0.7% in both 173 reaction energies (0.01 eV) and 100 removal energies (0.03 eV). Lower structures can still have been missed. A rebuilt layer's shift of levels depends on the structure that its search ended in, which all the methods share. In 76 such layers a second search moved it by a mean 22% (0.24 eV) in r²SCAN+rVV10, and by up to 2 eV, with a change of sign. It moved 78 plain overlayers' shifts by a mean 4%, and seven of those by 0.05 to 0.5 eV.", "doubts": ["Some of these results are doubtful; see the notes after them."], "lowest_structure_in_r²SCAN+rVV10": "Back bonds broken in the cell: 36. Added atoms that lie beneath a neighbour: 11. Atoms other than H, N, O, S and halogens that lie over 1.2 Å from the starting places that they best match: 9 Ti (up to 4.6 Å; 6 lifted by over 1.5 Å, and at most 3.6). With so many moved, another matching of the atoms could give far fewer broken and new bonds. New bonds among the surface's own atoms: 8 Ti–Ti.", "reaction_energies_eV (negative is downhill)": [{"reaction": "1/2 Cl₂(g) → Cl(surface)", "mean_from_the_starting_surface": {"r²SCAN+rVV10": -3.05, "RPBE": -2.29, "rev-vdW-DF2": -2.8}, "methods_on_its_sign": "they agree", "mean_from_12_to_18_in_the_cell": {"r²SCAN+rVV10": -2.31, "RPBE": -1.85, "rev-vdW-DF2": -2.0}}, {"reaction": "Cl(g) → Cl(surface)", "mean_from_the_starting_surface": {"r²SCAN+rVV10": -4.36, "RPBE": -3.59, "rev-vdW-DF2": -4.21}, "methods_on_its_sign": "they agree"}, {"reaction": "HCl(g) → Cl(surface) + 1/2 H₂(g)", "mean_from_the_starting_surface": {"r²SCAN+rVV10": -2.09, "RPBE": -1.39, "rev-vdW-DF2": -1.94}, "methods_on_its_sign": "they agree"}], "taking_off_an_atom": {"about": "The energy to take one atom of the surface into the gas, alone or with ligands from within 5 Å. PET-MAD-S ranked up to 12 unlike atoms that have enough within that reach, mostly with only their own and the nearest others, and DFT relaxed what the easiest of those left behind. That had no further search, so each value is an upper bound on its reaction's energy in this cell. A lone atom was taken from a modified site. Bonds and moves are net changes, since a like atom can drop into the hole. Only these products were tried.", "from_this_surface": [{"leaves_as": "Ti(g)", "its_unpaired_electrons_in_r²SCAN+rVV10": 4, "energy_eV": {"r²SCAN+rVV10": 5.59, "RPBE": 4.8, "rev-vdW-DF2": 6.04}, "methods_on_the_sign": "they agree", "bonds_cut": {"Ti–Ti": 4, "Ti–Cl": 4}, "atoms_tried": 7, "largest_move_of_the_rest_Å": 0.83, "doubts": ["Some of these results are doubtful; see the notes after them."], "notes_on_the_results": {"doubts": ["In r²SCAN+rVV10 the program warned of: unconfirmed state.", "In RPBE the program warned of: unconfirmed state.", "In rev-vdW-DF2 the program warned of: unconfirmed state."]}}, {"leaves_as": "TiCl₄(g)", "its_unpaired_electrons_in_r²SCAN+rVV10": 0, "energy_eV": {"r²SCAN+rVV10": 2.32, "RPBE": -0.4, "rev-vdW-DF2": 1.76}, "methods_on_the_sign": "they disagree, though the two with dispersion agree", "bonds_cut": {"Ti–Ti": 2, "Ti–Cl": 8}, "net_bonds_gained_by_the_rest": {"Ti–Ti": 7}, "its_ligands": "It had 4 of its 4 ligands already.", "atoms_tried": 7, "largest_move_of_the_rest_Å": 3.49, "doubts": ["Some of these results are doubtful; see the notes after them."], "notes_on_the_results": {"doubts": ["In r²SCAN+rVV10 the program warned of: unconfirmed state.", "In RPBE the program warned of: unconfirmed state.", "In rev-vdW-DF2 the program warned of: unconfirmed state."]}}], "from_the_starting_surface": [{"leaves_as": "Ti(g)", "its_unpaired_electrons_in_r²SCAN+rVV10": 4, "energy_eV": {"r²SCAN+rVV10": 6.17, "RPBE": 5.7, "rev-vdW-DF2": 6.24}, "methods_on_the_sign": "they agree", "bonds_cut": {"Ti–Ti": 9}, "atoms_tried": 1, "largest_move_of_the_rest_Å": 0.1, "doubts": ["Some of these results are doubtful; see the notes after them."], "notes_on_the_results": {"doubts": ["It's magnetic in r²SCAN+rVV10 (41.6 μB over all atoms) but hardly or not at all in rev-vdW-DF2, so that may be r²SCAN's known excess of magnetism.", "In RPBE the program warned of: unconfirmed state.", "In rev-vdW-DF2 the program warned of: unconfirmed state."]}}]}, "the_modified_layer": {"about": "All in r²SCAN+rVV10, as means over each group. For the surface's own atoms, two numbers are the values before and after the modification. Bonds are judged by distance. A back bond joins two of the starting surface's atoms, other than H and terminal groups, and counts as broken once it's 25% longer or another atom has gone into it. ICOHP (more negative for a stronger covalent bond, and not a bond energy) and the bond order ICOBI come from our DFT code's own, still provisional projection, and compare only between bonds of the same elements. Bader's charges are left out where their basins are in doubt. Löwdin's depend on the projection, and show only trends.", "added_atoms": [{"atoms": "6 Cl, bonded to 3 Ti, with at least one of those over 0.6 Å above it", "height_over_those_Å": -0.06, "Bader_charge_e": -0.73, "Löwdin_charge_e": -0.3, "Cl–Ti": {"length_Å": 2.496, "range_Å": [2.45, 2.55], "ICOHP_eV": -2.13, "ICOBI": 0.34}}, {"atoms": "4 Cl, bonded to 3 Ti", "height_over_those_Å": 1.62, "Löwdin_charge_e": -0.27, "Cl–Ti": {"length_Å": 2.482, "range_Å": [2.4, 2.58], "ICOHP_eV": -2.18, "ICOBI": 0.35}}, {"atoms": "3 Cl, bonded to 5 Ti, with at least one of those over 0.6 Å above it", "height_over_those_Å": 0.71, "Bader_charge_e": -0.89, "Löwdin_charge_e": -0.21, "Cl–Ti": {"length_Å": 2.537, "range_Å": [2.45, 2.67], "ICOHP_eV": -1.64, "ICOBI": 0.22}}, {"atoms": "3 Cl, bonded to 2 Ti", "height_over_those_Å": 1.69, "Bader_charge_e": -0.66, "Löwdin_charge_e": -0.37, "Cl–Ti": {"length_Å": 2.466, "range_Å": [2.41, 2.52], "ICOHP_eV": -2.51, "ICOBI": 0.45}}, {"atoms": "1 Cl, bonded to 4 Ti, with at least one of those over 0.6 Å above it", "height_over_those_Å": 1.14, "Löwdin_charge_e": -0.22, "Cl–Ti": {"length_Å": 2.486, "range_Å": [2.44, 2.56], "ICOHP_eV": -1.89, "ICOBI": 0.26}}, {"atoms": "1 Cl, bonded to 6 Ti, with at least one of those over 0.6 Å above it", "height_over_those_Å": 0.37, "Bader_charge_e": -1.02, "Löwdin_charge_e": -0.13, "Cl–Ti": {"length_Å": 2.525, "range_Å": [2.42, 2.6], "ICOHP_eV": -1.61, "ICOBI": 0.21}}], "lowest_and_highest_added_atom_over_the_starting_top_Å": [-0.57, 5.21], "mean_distance_to_the_nearest_like_added_atom_Å": {"Cl": 3.08}, "the_surface's_atoms": [{"atoms": "5 Ti, bonded to 1 Cl of the added atoms", "rise_Å": -0.17, "change_of_Löwdin_charge_e": 0.05, "size_of_the_Hirshfeld_moment_μB": [0.26, 0.17], "back_bonds_an_atom": {"before": 12.0, "kept": 10.2, "broken": 1.8}, "kept_back_bonds": {"to": "Ti", "length_Å": [2.909, 2.884], "ICOHP_eV": [-1.14, -1.22], "ICOBI": [0.33, 0.373]}}, {"atoms": "7 Ti, bonded to 2 Cl of the added atoms", "rise_Å": -0.01, "change_of_Löwdin_charge_e": 0.12, "size_of_the_Hirshfeld_moment_μB": [0.57, 0.45], "back_bonds_an_atom": {"before": 11.1, "kept": 9.0, "broken": 2.1, "new": {"Ti": 0.1}}, "kept_back_bonds": {"to": "Ti", "length_Å": [2.908, 2.949], "ICOHP_eV": [-1.16, -1.13], "ICOBI": [0.348, 0.366]}}, {"atoms": "5 Ti, bonded to 3 Cl of the added atoms", "rise_Å": 0.53, "change_of_Löwdin_charge_e": 0.15, "size_of_the_Hirshfeld_moment_μB": [1.13, 0.45], "back_bonds_an_atom": {"before": 9.6, "kept": 6.6, "broken": 3.0, "new": {"Ti": 0.6}}, "kept_back_bonds": {"to": "Ti", "length_Å": [2.905, 3.006], "ICOHP_eV": [-1.23, -1.09], "ICOBI": [0.396, 0.383]}}, {"atoms": "3 lifted Ti, bonded to 4 Cl of the added atoms", "rise_Å": 2.77, "change_of_Löwdin_charge_e": 0.42, "size_of_the_Hirshfeld_moment_μB": [1.35, 0.81], "back_bonds_an_atom": {"before": 9.0, "kept": 3.7, "broken": 5.3, "new": {"Ti": 2.3}}, "kept_back_bonds": {"to": "Ti", "length_Å": [2.927, 3.197], "ICOHP_eV": [-1.25, -0.72], "ICOBI": [0.418, 0.293]}}, {"atoms": "3 lifted Ti, bonded to 5 Cl of the added atoms", "rise_Å": 3.47, "change_of_Löwdin_charge_e": 0.56, "size_of_the_Hirshfeld_moment_μB": [1.35, 0.97], "back_bonds_an_atom": {"before": 9.0, "kept": 3.3, "broken": 5.7, "new": {"Ti": 1.7}}, "kept_back_bonds": {"to": "Ti", "length_Å": [2.927, 3.328], "ICOHP_eV": [-1.25, -0.52], "ICOBI": [0.418, 0.228]}}], "broken_back_bonds_in_the_cell": 36, "the_cell's_net_and_summed_absolute_moments_μB": {"before": [30.19, 42.5], "after": [15.67, 35.2], "note": "21.4 of that last sum lies on the held atoms at the slab's back, and not in the modified layer."}}, "levels_eV": {"work_function_before_and_after": {"r²SCAN+rVV10": [4.11, 4.88], "RPBE": [4.09, 4.59], "rev-vdW-DF2": [4.6, 4.88]}, "its_change": {"r²SCAN+rVV10": 0.78, "RPBE": 0.49, "rev-vdW-DF2": 0.28}}, "other_structures": {"others_that_r²SCAN+rVV10_relaxed_to_within_0.01_to_0.2_eV_a_cell": 2, "some_with_other_sites_or_bonds (which needn't be the next lowest)": [{"r²SCAN+rVV10_energy_above_this_one_eV_a_cell": 0.22, "added_atoms": "6 Cl bonded to 3 Ti; 4 Cl bonded to 3 Ti, with at least one of those over 0.6 Å above it; 3 Cl bonded to 2 Ti; 3 Cl bonded to 5 Ti, with at least one of those over 0.6 Å above it; 1 Cl bonded to 4 Ti, with at least one of those over 0.6 Å above it; 1 Cl bonded to 6 Ti, with at least one of those over 0.6 Å above it. Broken bonds of the surface's own: 37. New ones: 10."}, {"r²SCAN+rVV10_energy_above_this_one_eV_a_cell": 0.3, "added_atoms": "4 Cl bonded to 5 Ti, with at least one of those over 0.6 Å above it; 3 Cl bonded to 2 Ti; 3 Cl bonded to 3 Ti; 3 Cl bonded to 3 Ti, with at least one of those over 0.6 Å above it; 3 Cl bonded to 4 Ti, with at least one of those over 0.6 Å above it; 1 Cl bonded to 1 Ti; 1 Cl bonded to 4 Ti. Broken bonds of the surface's own: 35. New ones: 11."}]}, "structure": {"about": "Relaxed in r²SCAN+rVV10, in Cartesian Å, and without its 36 deepest atoms.", "cell": [[10.141, 0.0, 0.0], [-5.071, 8.783, 0.0], [0.0, 0.0, 29.0]], "added": ["Cl 3.60 6.59 16.46", "Cl -3.06 6.46 16.46", "Cl 0.30 6.43 16.32", "Cl 0.27 0.49 15.86", "Cl 6.93 0.56 15.86", "Cl 3.56 0.44 15.73", "Cl 3.64 5.73 13.54", "Cl -3.10 5.68 13.51", "Cl 0.27 2.57 13.48", "Cl 6.93 2.50 13.40", "Cl 3.50 2.44 13.39", "Cl 0.36 5.81 13.29", "Cl 5.24 5.89 10.88", "Cl 2.26 7.32 10.84", "Cl -1.53 2.80 10.79", "Cl -1.58 5.84 10.78", "Cl 2.27 4.28 10.73", "Cl 5.15 2.79 10.68"], "others": ["Ti 5.36 7.03 14.83", "Ti -1.37 7.02 14.68", "Ti 1.97 7.21 14.65", "Ti 8.71 0.92 14.16", "Ti 5.25 0.82 14.02", "Ti 1.80 0.62 13.89", "Ti 4.25 7.80 12.38", "Ti -0.04 7.75 11.82", "Ti -3.15 7.52 11.77", "Ti 7.39 0.81 11.64", "Ti 0.37 1.13 11.44", "Ti 3.43 1.02 11.37", "Ti 4.30 7.52 9.24", "Ti 1.73 0.17 9.16", "Ti 4.26 4.41 9.09", "Ti -1.01 7.45 9.02", "Ti 6.86 2.75 8.93", "Ti -3.38 5.97 8.92", "Ti 1.71 2.81 8.92", "Ti -0.99 4.39 8.89", "Ti 1.60 8.73 8.88", "Ti 1.63 5.84 8.88", "Ti -0.75 1.46 8.81", "Ti 4.28 1.44 8.75"]}, "notes_on_the_results": {"doubts": ["In r²SCAN+rVV10 the program warned of: unconfirmed state.", "In RPBE the program warned of: unconfirmed state.", "Of the starting surface: It's magnetic in r²SCAN+rVV10 (42.5 μB over all atoms) but hardly or not at all in rev-vdW-DF2, so that may be r²SCAN's known excess of magnetism.", "Of the starting surface: In RPBE the program warned of: unconfirmed state.", "Of the starting surface: In rev-vdW-DF2 the program warned of: unconfirmed state."]}, "run_times": ["r²SCAN+rVV10 relaxation of the starting surface in our DFT code, with other functionals' single points (60 atoms): 4,420 s on 32 vCPUs (AMD EPYC).", "r²SCAN+rVV10 relaxations of a gas in our DFT code, with other functionals' single points, 6 runs (1 to 5 atoms): 29 to 350 s each on 8 vCPUs (AMD EPYC).", "relaxations with the treatment undone, on the learned potential PET-MAD-S (1.6): 19 s on 32 vCPUs (AMD EPYC).", "r²SCAN+rVV10 relaxations of the surfaces that products leave behind, in our DFT code, with other functionals' single points (59 atoms): 4,651 s on 32 vCPUs (AMD EPYC).", "basin hopping on the learned potentials PET-MAD-XS and PET-MAD-S (1.6), 2 runs (78 atoms): 1,450 to 2,795 s each on 16 vCPUs (Intel Xeon).", "random changes to structures, with no calculation: 4 s on 4 vCPUs (AMD EPYC).", "relaxations with a learned potential, and not DFT (78 atoms): 28 s on one shared H100.", "r²SCAN+rVV10 relaxations of a coverage's candidates in our DFT code, with other functionals' single points, 2 runs (78 atoms): 18,010 to 31,992 s each on 32 vCPUs (Intel Xeon, Intel Xeon 6975P-C).", "r²SCAN+rVV10 relaxations of the surfaces that products leave behind, in our DFT code, with other functionals' single points (73 atoms): 7,746 s on 60 vCPUs (AMD EPYC)."]}